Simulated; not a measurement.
{"formula": "Zn2Sn2As3P", "space_group": "C2", "property": "Seebeck coefficient against doping and temperature", "of": {"carriers": "electrons"}, "method": {"name": "Boltzmann equation at a constant relaxation time, on r²SCAN's bands with spin–orbit coupling and without rVV10", "program": "The DFT code and BoltzTraP2 26.3.1", "known_error": "In our tests on 18 doped crystals with gaps under 1 eV in r²SCAN, it missed 76 measured coefficients by 24 μV/K in the median, and nine in ten by under 100."}, "notes": ["BoltzTraP2 interpolated the bands from 438 k-points that symmetry leaves distinct, and misses further points near the edges by about 1 meV.", "The undoped values hang on the gap, and the coefficient above all on the assumption that electrons and holes have the same relaxation time. At 300 and 600 K they hold only for a perfect crystal, since a real one's defects can outnumber so few carriers. At 300 K the coefficient can be tens of μV/K off, since the sums count no state over 18 kT from the Fermi level.", "Each mass is that of one parabolic band with as many electrons and the same conductivity or Seebeck coefficient. Those are of the electrons alone, and count the undoped crystal's own among them.", "The values without an axis are for grains of all orientations side by side. In so low a symmetry the axes are the conductivity's principal ones, which are found anew at each doping and temperature.", "While one sign of carrier conducts, the coefficient depends on how the relaxation time changes with energy, and not on its length. The second set of values has scattering in proportion to the density of states, which in doped crystals missed measurements by more, nearly always falling short, and sometimes had the wrong sign.", "Doping only moves the Fermi level in the static crystal's bands, which is crude at 10²¹ per cm³. Phonon drag and polarons are left out, and whether the crystal can be so doped or so heated isn't calculated."], "caution": "Some of these results are doubtful; see the notes after them.", "structure": {"cell": {"a": 12.968, "b": 5.792, "c": 5.775, "beta": 116.44}, "sites": [["Zn", "4c", 0.1206, 0, 0.8604], ["Sn", "4c", 0.1244, 0.4877, 0.3776], ["As", "2a", 0, 0.7662, 0], ["As", "4c", 0.2499, 0.7416, 0.7769], ["P", "2b", 0, 0.2252, 0.5]], "relaxed_in": "r²SCAN+rVV10", "starting_structure": "a calculated one from the Open Quantum Materials Database"}, "values": {"net_doping_per_cm3": [1e+18, 1e+19, 1e+20, 1e+21], "seebeck_coefficient_microvolt_per_K": {"300 K": [-131, -43, -73, null], "600 K": [-221, -105, -127, null], "900 K": [-284, -195, -173, null]}, "seebeck_coefficient_with_scattering_by_density_of_states_microvolt_per_K": {"300 K": [-78, -6, 38, null], "600 K": [-147, -18, 66, null], "900 K": [-199, -54, 48, null]}, "seebeck_coefficient_by_axis_microvolt_per_K": {"best conducting": {"300 K": [-131, -43, -72, null], "600 K": [-221, -104, -127, null], "900 K": [-279, -194, -174, null]}, "second": {"300 K": [-130, -43, -72, null], "600 K": [-221, -106, -127, null], "900 K": [-285, -196, -174, null]}, "third": {"300 K": [-131, -42, -75, null], "600 K": [-221, -105, -128, null], "900 K": [-288, -196, -170, null]}}, "conductivity_over_relaxation_time_1e18_per_ohm_m_s": {"300 K": [0.47, 3.1, 15, null], "600 K": [0.4, 2.8, 15, null], "900 K": [0.36, 2.3, 14, null]}, "conductivity_over_relaxation_time_by_axis_1e18_per_ohm_m_s": {"best conducting": {"300 K": [0.5, 3.3, 16, null], "600 K": [0.43, 3.0, 15, null], "900 K": [0.38, 2.5, 14, null]}, "second": {"300 K": [0.48, 3.1, 16, null], "600 K": [0.41, 2.9, 15, null], "900 K": [0.37, 2.4, 14, null]}, "third": {"300 K": [0.42, 2.8, 14, null], "600 K": [0.36, 2.5, 13, null], "900 K": [0.32, 2.1, 12, null]}}, "undoped_seebeck_coefficient_microvolt_per_K": {"300 K": -666, "600 K": -321, "900 K": -211}, "undoped_seebeck_coefficient_with_scattering_by_density_of_states_microvolt_per_K": {"300 K": -872, "600 K": -422, "900 K": -273}, "undoped_seebeck_coefficient_by_axis_microvolt_per_K": {"best conducting": {"300 K": -574, "600 K": -290, "900 K": -190}, "second": {"300 K": -685, "600 K": -326, "900 K": -214}, "third": {"300 K": -761, "600 K": -355, "900 K": -232}}, "undoped_conductivity_over_relaxation_time_1e18_per_ohm_m_s": {"300 K": 3.3e-05, "600 K": 0.016, "900 K": 0.16}, "undoped_conductivity_over_relaxation_time_by_axis_1e18_per_ohm_m_s": {"best conducting": {"300 K": 3.7e-05, "600 K": 0.018, "900 K": 0.18}, "second": {"300 K": 3.3e-05, "600 K": 0.017, "900 K": 0.17}, "third": {"300 K": 2.8e-05, "600 K": 0.014, "900 K": 0.15}}, "undoped_carriers_of_each_sign_per_cm3": {"300 K": 55000000000000.0, "600 K": 3.4e+16, "900 K": 4.4e+17}, "fermi_level_above_the_conduction_band_bottom_eV": {"300 K": [0.06, 0.25, 0.49, null], "600 K": [0.02, 0.22, 0.46, null], "900 K": [-0.05, 0.16, 0.41, null]}, "conductivity_mass_in_electron_masses": {"300 K": [0.06, 0.092, 0.18, null], "600 K": [0.071, 0.1, 0.19, null], "900 K": [0.094, 0.12, 0.21, null]}, "seebeck_mass_in_electron_masses": {"300 K": [0.05, 0.066, 0.54, null], "600 K": [0.057, 0.089, 0.52, null], "900 K": [0.09, 0.14, 0.54, null]}, "highest_power_factor_over_relaxation_time_1e10_W_per_m_K2_s": {"300 K": 8.7, "600 K": 30, "900 K": 58}, "doping_at_that_power_factor_per_cm3": {"300 K": 1e+20, "600 K": 2e+20, "900 K": 2e+20}, "seebeck_coefficient_at_that_power_factor_microvolt_per_K": {"300 K": -72, "600 K": -120, "900 K": -152}, "with_a_coefficient_of_at_least_100_microvolt_per_K": {"highest_power_factor_over_relaxation_time_1e10_W_per_m_K2_s": {"300 K": 0.8}, "doping_at_that_power_factor_per_cm3": {"300 K": 1e+18}, "seebeck_coefficient_at_that_power_factor_microvolt_per_K": {"300 K": -133}}, "gap_of_these_bands_eV": 0.53}, "ground_state": {"method": "r²SCAN+rVV10", "program": "dft", "energy_above_hull_meV_per_atom": 2, "magnetic_order": "none"}, "notes_on_the_results": {"notes": ["The undoped crystal's own electrons and holes change the coefficient by 10 μV/K or more up to 10¹⁸ per cm³ at 900 K, and the second set's often at heavier doping and lower temperature too. Those values hang on the gap, and on giving electrons and holes the same relaxation time. r²SCAN usually makes a gap too narrow. HSE06 gives these bands a gap of 0.95 eV.", "The bands have a gap of 0.53 eV, against a gap of 0.60 eV without spin–orbit coupling.", "Within 0.3 eV of their bottom, the conduction bands have minima at Γ (one valley).", "A null Seebeck coefficient at one doping is where the Fermi level would lie over 0.5 eV beyond the gap, which wasn't calculated.", "The highest power factor is sought among the dopings of 10¹⁷ to 10²¹ per cm³ that give the coefficient the carriers' own sign, and leave the Fermi level within 0.5 eV of the gap. At 300, 600 and 900 K it is still rising at one of those limits. At 300 K its coefficient is under 100 μV/K in size, so the carriers' own conduction of heat would leave a poor thermoelectric.", "The remaining notes are on the crystal's structure and ground state.", "At its size, the gap in r²SCAN+rVV10 is typically 20 to 40% too narrow, by our tests, and can be under half the real one."]}, "run_times": {"this_property": ["r²SCAN single point, 2 runs (8 atoms): 11 s (48 k-points) and 22 s (200 k-points) on 4 vCPUs (AMD EPYC).", "r²SCAN single point with band energies (8 atoms, 135 k-points, bands at 172 k-points): 15 s on 16 vCPUs (AMD EPYC).", "r²SCAN single point with band energies (8 atoms, 135 k-points, bands at 5 k-points): 19 s on 4 vCPUs (AMD EPYC).", "r²SCAN+SOC single point with band energies, 4 runs (8 atoms, 96 k-points): from 24 s (bands at 40 k-points) to 71 s (bands at 191 k-points) on 16 vCPUs (AMD EPYC), summing to 3.2 min.", "BoltzTraP2, band interpolation and Boltzmann transport (8 atoms, 14 bands, 438 irreducible k-points): 28 s on 4 vCPUs (Intel Xeon).", "BoltzTraP2, band interpolation and search for valleys (8 atoms, 14 bands, 438 irreducible k-points): 22 s on 4 vCPUs (Intel Xeon).", "Together these used 62 vCPU-minutes."]}}